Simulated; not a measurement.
{"formula": "CeVI6", "space_group": "P-31m", "property": "refractive index and optical absorption", "method": {"name": "r²SCAN+U+rVV10 by independent particles, moved to HSE06's gap, without excitons, local fields, phonons or spin–orbit coupling", "program": "dft", "known_error": "We have no test on magnets, and in our tests on 54 other crystals with direct gaps over 1.2 eV, it missed the refractive index measured below the gap by 3% on average."}, "notes": ["Spin–orbit coupling, which is left out, splits a partly filled f shell, and may change the gap and this spectrum markedly.", "HSE06 can hold up moments and open a false gap in a compound that is really a metal, as many with one d electron or a mixed valence are.", "The onsets share the error of HSE06's gap. In our tests on 44 magnetic insulators of 3d metals, HSE06 missed the measured gap, mostly an edge of absorption, by 0.7 eV on average, and was usually too wide.", "The remaining notes are on the crystal's structure and ground state.", "r²SCAN leaves the 4f electron of trivalent Ce at the Fermi level, which can make an insulator a metal. A partly filled 4f shell has several states in r²SCAN, and a calculation can end in one that is up to 0.1 eV per atom above the lowest.", "Beside the open 4f shell of trivalent Ce, Eu or Yb, the gap in r²SCAN+U+rVV10 usually opens at the 4f levels, and was 4 to 8 times too narrow in our tests on five oxides.", "r²SCAN+U+rVV10 can choose the wrong magnetic order, or give one to a crystal that really has none."], "caution": "Some of these results are doubtful; see the notes after them.", "structure": {"cell": {"a": 7.248, "c": 7.088}, "sites": [["Ce", "1a", 0, 0, 0], ["V", "1b", 0, 0, 0.5], ["I", "6k", 0.3234, 0, 0.2691]], "relaxed_in": "r²SCAN+U+rVV10 (U = 1 eV on V)", "starting_structure": "a calculated one from the Alexandria database"}, "values": {"refractive_index_at_long_wavelengths": 2.62, "electronic_permittivity": 6.86, "refractive_index_at_589_nm": 2.25, "refractive_index_at_589_nm_by_polarisation": {"across c": 2.19, "along c": 2.38}, "birefringence_at_long_wavelengths": 0.607, "birefringence_at_589_nm": 0.194, "abbe_number": null, "onset_of_direct_absorption_at_1_per_μm_eV": 0.64, "onset_above_band_gap_eV": 0.08, "onset_of_direct_absorption_at_10_per_μm_eV": 1.89, "direct_absorption_at_589_nm_per_μm": 10, "efficiency_of_an_ideal_solar_cell_0.5_μm_thick_by_direct_absorption_percent": 16.3}, "ground_state": {"method": "r²SCAN+U+rVV10", "program": "dft", "energy_above_hull_meV_per_atom": 53, "magnetic_order": "ferromagnetic"}, "notes_on_the_results": {"notes": ["Every transition is moved up by 0.02 eV, which makes the least direct gap 0.58 eV, as in HSE06. The band gap in HSE06 is 0.55 eV, and without phonons nothing is absorbed between the two.", "The transition across r²SCAN+U+rVV10's least direct gap, at M, is forbidden or nearly so: its Kane energy 2|p|²/m is under 0.01 eV. No transition at that point up to 3.0 eV higher has a mean Kane energy of 1 eV.", "Some polarisation reaches 1 per μm at 0.60 eV, and at 0.81 eV all of them do, a spread of 0.21 eV. By axis, it is first reached at 0.81 eV across c and 0.60 eV along c.", "Up to 8 eV, the mean ε₂, smoothed by 0.1 eV, has peaks of 3.1 at 0.8 eV, 2.5 at 2.0 eV and 4.4 at 5.1 eV.", "Light of 589 nm lies above the direct gap, so the index there is the real part of a complex one, which we haven't tested and which can change fast with the wavelength. The mean index doesn't rise from 656 nm to 486, where it is 2.48 and 2.24, so it has no Abbe number.", "Sunlight (AM1.5G) offers 64.6 mA/cm² above the band gap of 0.55 eV, of which a film 500 nm thick on a mirror, with no reflection at its front, absorbs 61.4. With only the radiative loss of a perfect absorber with that gap, a film's efficiency would be 16.3%.", "In a magnet one shift for all transitions is crude, and those within an ion's own shell, which colour many such crystals, are missing. Local fields would lower the index and the absorption most for light polarised perpendicular to its chains. If p, d or f levels of I form a band edge, spin–orbit coupling mixes them, which can brighten a weak or forbidden transition, though not one that parity forbids, and can shrink the spread between polarisations. r²SCAN+U+rVV10 misplaces the f levels of Ce, so the transitions from or to them are unreliable.", "Where absorption is strong near so narrow a direct gap, a small error in that gap changes the index greatly, even at long wavelengths. So the index, the permittivity and any birefringence may be far off.", "The remaining notes are on the crystal's structure and ground state.", "The crystal's relaxation began in space group C2/m with 8 atoms in the primitive cell, and ended within 0.03 Å of the higher symmetry of space group P-31m."]}, "run_times": {"this_property": ["HSE06 single point with band energies, with its SCF unconverged (8 atoms, 3×3×3 k-mesh, bands at 6 k-points, spin-polarised): 38 s on 16 vCPUs (AMD EPYC).", "HSE06 single point with band energies, 2 runs (8 atoms, 3×3×3 k-mesh, bands at 6 k-points, spin-polarised): 5.8 to 12 min each on 16 vCPUs.", "PBEsol+U single point, 2 runs (8 atoms, 8 k-points, spin-polarised): 17 s to 2.5 min each on 4 vCPUs (Intel Xeon).", "PBEsol+U search for the lowest filling of the orbitals (8 atoms, 8 k-points, spin-polarised, light settings): 2.0 min on 4 vCPUs (Intel Xeon).", "r²SCAN+U+rVV10 single point with independent-particle optics, 2 runs (8 atoms, 128 k-points, spin-polarised): 7.5 min (1 k-point for the optics, 32 empty bands) and 8.3 min (72 empty bands, k·p interpolation between the k-points) on 16 vCPUs (Intel Xeon).", "Together these used 9.4 vCPU-hours."]}}